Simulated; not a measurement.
{"material": "NiAs₂ on ZnO(0001)", "family": "contacts to zinc oxide and gallium oxide", "design": {"semiconductor": "ZnO", "face": "(0001)", "contact": "NiAs2"}, "name": "NiAs₂ on ZnO(0001)", "semiconductor": "ZnO", "semiconductor_face": "(0001)", "contact": "NiAs2", "contact_structure": "relaxed from COD 9012572", "contact_space_group": "Pnnm", "spin": "none, so any magnetic order is left out", "terminating_element": null, "segregated_element": null, "method": "Periodic cells of alternating semiconductor and contact, each with two interfaces and its own orientation of the contact, which takes the strain. The learned potential PET-MAD chose each cell's endings and arrangement. Our DFT code then relaxed all but the semiconductor's middle in r²SCAN (PAW, 480 eV). A barrier joins r²SCAN's Fermi level to the bulk's HSE06 band edges through the electrostatic potential in that middle, with spin–orbit coupling in the valence edge. It is the named face's, and the interface energy is the mean of that face's and the opposite one's. The interface energy is against the bulk semiconductor and the strained contact, whose strain energy is the learned potential's, at the chemical potentials given, which are in the middle of any range that is left free, and against the pure element for any added atoms. That with no reservoir has each cell at the potentials that favour it least, of those that the two crystals allow. A relaxation has settled once its forces are under 0.12 eV/Å and the next step promises under 0.03 eV, or once they are under 0.35 eV/Å and two steps have gained under 0.03 eV.", "check_against_measurements": {"summary": "This method failed its comparison with measurements on such contacts. Against published electron barriers of 28 contacts on ZnO and β-Ga₂O₃, it was 0.57 eV off (root mean square), and 0.28 eV too low on average. The difference between two contacts was 0.75 eV off, which is worse than the 0.25 eV of predicting none, as it makes barriers vary with the metal far more than measured ones do. Compounds and interface energies are unchecked. That comparison came before the search was made to favour stoichiometric faces, and a rerun of most of its cases was still worse than predicting none. The calculated gaps of ZnO and β-Ga₂O₃ are only 2.50 and 4.19 eV, against a measured 3.35 (as quoted in Allen's thesis, University of Canterbury, 2008) and 4.88 (as quoted by Mock et al., Physical Review B 96, 245205, 2017), so hole barriers are probably too low. So these values are this method's, and aren't known to be a real contact's.", "properties": {}}, "notes": ["on this polar face the barrier is rough, as the potential's slope in the semiconductor's middle is followed in a straight line to the face", "arsenic's chemical potential is against its layers as r²SCAN relaxed them, which lie much further apart than in grey arsenic", "every interface is clean and at 0 K; the search lets the outer 3 to 4 Å of each crystal mix, which for a reactive metal can take up most or all of the contact, as that may be only 11 Å thick", "the search is short and can miss the lowest arrangement, and the barriers have no image lowering or band bending", "the k-mesh is shifted to leave out the zone's centre, so states at a band's very edge aren't sampled; a negative barrier means that the Fermi level lies in the band, and its size is rough", "VASP supplied the band edges' small steps from the k-mesh to the true extrema, and the spin–orbit shift", "in choosing the cells, any more or less O than a stoichiometric face has was priced at whichever end of the semiconductor's range of chemical potentials favours it least", "the search could add or remove outer atoms, so the element that meets the contact needn't be the one that usually ends this face"], "caution": "Some of these results are doubtful; see the notes after them.", "electron_barrier_eV": -0.09, "hole_barrier_eV": 2.59, "hse06_band_gap_eV": 2.5, "interface_energy_J_per_m2": 1.49, "interface_energy_with_no_reservoir_J_per_m2": 1.58, "values_are": "means over the cells", "cells_without_a_result": 0, "barrier_standard_error_eV": 0.19, "barrier_standard_error_is": "from the 0.27 eV by which such a contact's cells usually scatter", "chemical_potentials_against_the_elements_eV": {"Zn": -1.64, "O": -1.64, "Ni": -0.42, "As": -0.21}, "cells": [{"contact_face": "(001)", "contact_strains_percent": [2.3, -2.8], "area_angstrom2": 54.5, "formula": "As30Ni16O54Zn54", "electron_barrier_eV": -0.01, "hole_barrier_eV": 2.51, "interface_energy_J_per_m2": 1.44, "rough_electron_barrier_at_the_opposite_face_eV": 0.15, "k_mesh": [6, 4, 1], "largest_force_eV_per_angstrom": 0.105, "relaxation_settled": true, "thickest_mixed_layer_angstrom": 0.0, "contact_atoms": 46, "contact_atoms_over_3.6_angstrom_from_the_semiconductors": 32, "structure_from_the_learned_potential": {"lattice_angstrom": [[0.0, 5.61, 0.0], [-9.716, 0.0, 0.0], [-4.594, 1.752, 37.825]], "species": ["Ni", "Ni", "As", "As", "As", "As", "As", "As", "Ni", "Ni", "O", "O", "O", "O", "O", "O", "Zn", "Zn", "Zn", "Zn", "Zn", "Zn", "O", "O", "O", "O", "O", "O", "Zn", "Zn", "Zn", "Zn", "Zn", "Zn", "O", "O", "O", "O", "O", "O", "Zn", "Zn", "Zn", "Zn", "Zn", "Zn", "O", "O", "O", "O", "O", "O", "Zn", "Zn", "Zn", "Zn", "Zn", "Zn", "O", "O", "O", "O", "O", "O", "Zn", "Zn", "Zn", "Zn", "Zn", "Zn", "O", "O", "O", "O", "O", "O", "Zn", "Zn", "Zn", "Zn", "Zn", "Zn", "O", "O", "O", "O", "O", "O", "Zn", "Zn", "Zn", "Zn", "Zn", "Zn", "O", "O", "O", "O", "O", "O", "Zn", "Zn", "Zn", "Zn", "Zn", "Zn", "O", "O", "O", "O", "Zn", "O", "O", "Zn", "Zn", "Zn", "Zn", "Zn", "As", "As", "As", "As", "Ni", "Ni", "Ni", "Ni", "As", "As", "As", "As", "As", "As", "As", "As", "Ni", "Ni", "Ni", "Ni", "As", "As", "As", "As", "As", "As", "As", "As", "Ni", "Ni", "Ni", "Ni", "As", "As", "As", "As"], "cartesian_positions_angstrom": [[-8.866, 5.582, -14.196], [-3.998, 0.034, -14.181], [-0.067, 2.091, -14.11], [-3.092, 3.518, -14.093], [-7.768, 3.521, -14.023], [-5.113, 2.101, -13.991], [-2.574, 0.675, -12.542], [-0.529, 4.887, -12.542], [-1.544, 2.784, -12.448], [-6.457, 2.838, -12.299], [-7.96, 2.804, -10.849], [-5.033, 2.82, -10.826], [-3.164, 0.117, -10.808], [-0.053, 5.506, -10.803], [-6.489, 0.022, -10.709], [-1.666, 2.834, -10.504], [-9.613, 1.923, -10.264], [-4.925, 4.681, -10.256], [-8.003, 4.627, -10.182], [-3.426, 2.02, -10.089], [-6.506, 1.761, -9.976], [-1.686, 4.697, -9.917], [-9.692, 1.856, -8.255], [-4.825, 4.681, -8.229], [-8.109, 4.665, -8.183], [-3.269, 1.884, -8.141], [-6.477, 1.873, -8.04], [-1.626, 4.698, -8.019], [-6.467, 5.57, -7.536], [-1.595, 2.76, -7.544], [-8.125, 2.812, -7.506], [-9.673, 0.027, -7.502], [-4.866, 2.853, -7.481], [-3.286, 0.026, -7.472], [-6.477, -0.01, -5.555], [-8.107, 2.807, -5.537], [-3.244, 0.008, -5.515], [-4.858, 2.815, -5.519], [0.007, 0.007, -5.537], [-1.613, 2.798, -5.564], [-8.094, 4.674, -4.901], [-0.004, 1.872, -4.894], [-4.865, 4.682, -4.89], [-6.483, 1.862, -4.914], [-1.615, 4.668, -4.916], [-3.233, 1.883, -4.899], [-8.097, 4.675, -2.929], [0.0, 1.87, -2.929], [-4.858, 4.675, -2.929], [-6.478, 1.87, -2.929], [-1.619, 4.675, -2.929], [-3.239, 1.87, -2.929], [-6.478, 0.0, -2.296], [-8.097, 2.805, -2.296], [-3.239, 0.0, -2.296], [-4.858, 2.805, -2.296], [0.0, 0.0, -2.296], [-1.619, 2.805, -2.296], [-6.478, 0.0, -0.316], [-8.097, 2.805, -0.316], [-3.239, 0.0, -0.316], [-4.858, 2.805, -0.316], [0.0, 0.0, -0.316], [-1.619, 2.805, -0.316], [-8.097, 4.675, 0.316], [0.0, 1.87, 0.316], [-4.858, 4.675, 0.316], [-6.478, 1.87, 0.316], [-1.619, 4.675, 0.316], [-3.239, 1.87, 0.316], [-8.097, 4.675, 2.296], [0.0, 1.87, 2.296], [-4.858, 4.675, 2.296], [-6.478, 1.87, 2.296], [-1.619, 4.675, 2.296], [-3.239, 1.87, 2.296], [-6.478, 0.0, 2.929], [-8.097, 2.805, 2.929], [-3.239, 0.0, 2.929], [-4.858, 2.805, 2.929], [0.0, 0.0, 2.929], [-1.619, 2.805, 2.929], [-6.483, -0.003, 4.921], [-8.106, 2.804, 4.924], [-3.217, -0.006, 4.91], [-4.852, 2.789, 4.916], [-0.006, 0.007, 4.917], [-1.607, 2.811, 4.909], [-8.116, 4.676, 5.523], [-0.011, 1.866, 5.548], [-4.843, 4.672, 5.482], [-6.484, 1.872, 5.515], [-1.607, 4.664, 5.555], [-3.213, 1.864, 5.513], [-4.83, 4.67, 7.469], [-3.188, 1.858, 7.498], [-1.596, 4.646, 7.546], [-8.126, 4.685, 7.523], [-0.02, 1.864, 7.543], [-6.487, 1.881, 7.522], [-4.807, 2.796, 8.031], [-6.461, 5.58, 8.018], [-8.131, 2.814, 8.096], [-3.217, 5.604, 8.116], [-0.022, 0.011, 8.196], [-1.618, 2.799, 8.228], [-4.816, 2.754, 10.02], [-6.428, 5.584, 10.02], [-3.238, 5.587, 10.077], [-8.094, 2.821, 10.126], [-6.461, 1.854, 10.377], [-0.009, 0.043, 10.199], [-1.626, 2.796, 10.235], [-8.063, 4.704, 10.713], [-4.849, 4.63, 10.699], [-3.25, 1.816, 10.852], [-9.699, 1.903, 10.928], [-1.619, 4.677, 10.9], [-4.626, 3.865, 13.04], [-2.691, 5.374, 13.11], [-7.728, 5.274, 13.106], [-9.638, 3.738, 13.12], [-3.695, 1.794, 13.361], [-8.653, 1.722, 13.367], [-6.163, 4.56, 14.802], [-1.316, 4.557, 14.91], [-5.211, 1.025, 14.868], [-7.132, 2.486, 14.87], [-2.266, 2.499, 14.944], [-0.358, 1.011, 14.949], [-4.763, 3.855, 16.614], [-9.587, 3.851, 16.65], [-2.752, 5.266, 16.651], [-7.574, 5.265, 16.615], [-3.755, 1.755, 16.618], [-8.584, 1.753, 16.624], [-6.169, 4.559, 18.409], [-1.311, 4.56, 18.423], [-5.174, 1.042, 18.406], [-0.312, 1.042, 18.406], [-2.309, 2.466, 18.404], [-7.162, 2.466, 18.408], [-4.735, 3.853, 20.183], [-9.6, 3.847, 20.198], [-2.739, 5.271, 20.199], [-7.606, 5.266, 20.183], [-3.736, 1.755, 20.181], [-8.604, 1.754, 20.18], [-6.175, 4.56, 21.955], [-1.309, 4.558, 21.962], [-5.195, 1.034, 21.909], [-0.318, 1.04, 21.982], [-2.294, 2.466, 21.979], [-7.152, 2.476, 21.914]]}, "structure_relaxed_in_r2scan": {"lattice_angstrom": [[0.0, 5.61, 0.0], [-9.716, 0.0, 0.0], [-4.592, 1.754, 37.75]], "species": ["Ni", "Ni", "As", "As", "As", "As", "As", "As", "Ni", "Ni", "O", "O", "O", "O", "O", "O", "Zn", "Zn", "Zn", "Zn", "Zn", "Zn", "O", "O", "O", "O", "O", "O", "Zn", "Zn", "Zn", "Zn", "Zn", "Zn", "O", "O", "O", "O", "O", "O", "Zn", "Zn", "Zn", "Zn", "Zn", "Zn", "O", "O", "O", "O", "O", "O", "Zn", "Zn", "Zn", "Zn", "Zn", "Zn", "O", "O", "O", "O", "O", "O", "Zn", "Zn", "Zn", "Zn", "Zn", "Zn", "O", "O", "O", "O", "O", "O", "Zn", "Zn", "Zn", "Zn", "Zn", "Zn", "O", "O", "O", "O", "O", "O", "Zn", "Zn", "Zn", "Zn", "Zn", "Zn", "O", "O", "O", "O", "O", "O", "Zn", "Zn", "Zn", "Zn", "Zn", "Zn", "O", "O", "O", "O", "Zn", "O", "O", "Zn", "Zn", "Zn", "Zn", "Zn", "As", "As", "As", "As", "Ni", "Ni", "Ni", "Ni", "As", "As", "As", "As", "As", "As", "As", "As", "Ni", "Ni", "Ni", "Ni", "As", "As", "As", "As", "As", "As", "As", "As", "Ni", "Ni", "Ni", "Ni", "As", "As", "As", "As"], "cartesian_positions_angstrom": [[-8.862, 5.568, -14.204], [-4.006, 0.04, -14.193], [-0.04, 2.08, -14.07], [-3.118, 3.524, -14.062], [-7.757, 3.514, -14.03], [-5.122, 2.104, -13.998], [-2.567, 0.675, -12.559], [-0.539, 4.891, -12.552], [-1.549, 2.785, -12.428], [-6.449, 2.851, -12.298], [-7.964, 2.799, -10.832], [-5.031, 2.818, -10.808], [-3.154, 0.13, -10.829], [-0.065, 5.492, -10.814], [-6.494, 0.02, -10.665], [-1.668, 2.835, -10.483], [-9.62, 1.916, -10.278], [-4.912, 4.689, -10.282], [-8.014, 4.624, -10.174], [-3.423, 2.017, -10.079], [-6.51, 1.769, -9.963], [-1.689, 4.703, -9.911], [-9.691, 1.85, -8.258], [-4.817, 4.679, -8.234], [-8.114, 4.662, -8.17], [-3.271, 1.88, -8.129], [-6.477, 1.873, -8.02], [-1.627, 4.7, -8.013], [-6.462, 5.564, -7.55], [-1.593, 2.76, -7.552], [-8.128, 2.808, -7.505], [-9.675, 0.028, -7.496], [-4.866, 2.856, -7.481], [-3.287, 0.024, -7.465], [-6.475, -0.015, -5.56], [-8.108, 2.802, -5.531], [-3.244, 0.004, -5.507], [-4.857, 2.813, -5.514], [0.007, 0.004, -5.529], [-1.612, 2.794, -5.567], [-8.09, 4.672, -4.903], [-0.005, 1.87, -4.894], [-4.866, 4.68, -4.89], [-6.482, 1.857, -4.92], [-1.614, 4.664, -4.917], [-3.232, 1.882, -4.901], [-8.097, 4.675, -2.929], [0.0, 1.87, -2.929], [-4.858, 4.675, -2.929], [-6.478, 1.87, -2.929], [-1.619, 4.675, -2.929], [-3.239, 1.87, -2.929], [-6.478, 0.0, -2.296], [-8.097, 2.805, -2.296], [-3.239, 0.0, -2.296], [-4.858, 2.805, -2.296], [0.0, 0.0, -2.296], [-1.619, 2.805, -2.296], [-6.478, 0.0, -0.316], [-8.097, 2.805, -0.316], [-3.239, 0.0, -0.316], [-4.858, 2.805, -0.316], [0.0, 0.0, -0.316], [-1.619, 2.805, -0.316], [-8.097, 4.675, 0.316], [0.0, 1.87, 0.316], [-4.858, 4.675, 0.316], [-6.478, 1.87, 0.316], [-1.619, 4.675, 0.316], [-3.239, 1.87, 0.316], [-8.097, 4.675, 2.296], [0.0, 1.87, 2.296], [-4.858, 4.675, 2.296], [-6.478, 1.87, 2.296], [-1.619, 4.675, 2.296], [-3.239, 1.87, 2.296], [-6.478, 0.0, 2.929], [-8.097, 2.805, 2.929], [-3.239, 0.0, 2.929], [-4.858, 2.805, 2.929], [0.0, 0.0, 2.929], [-1.619, 2.805, 2.929], [-6.481, -0.009, 4.916], [-8.105, 2.801, 4.918], [-3.216, -0.009, 4.907], [-4.849, 2.785, 4.911], [-0.006, 0.002, 4.914], [-1.608, 2.807, 4.906], [-8.113, 4.673, 5.535], [-0.011, 1.864, 5.559], [-4.84, 4.668, 5.494], [-6.482, 1.87, 5.523], [-1.607, 4.66, 5.57], [-3.212, 1.86, 5.53], [-4.825, 4.662, 7.471], [-3.188, 1.852, 7.506], [-1.596, 4.642, 7.553], [-8.121, 4.683, 7.526], [-0.02, 1.864, 7.545], [-6.485, 1.877, 7.517], [-4.81, 2.789, 8.064], [-6.453, 5.579, 8.038], [-8.127, 2.809, 8.119], [-3.216, 5.598, 8.15], [-0.019, 0.011, 8.214], [-1.619, 2.794, 8.26], [-4.819, 2.738, 10.041], [-6.412, 5.577, 10.028], [-3.233, 5.574, 10.107], [-8.089, 2.816, 10.133], [-6.463, 1.842, 10.451], [0.0, 0.038, 10.203], [-1.622, 2.781, 10.256], [-8.047, 4.7, 10.726], [-4.845, 4.613, 10.74], [-3.252, 1.81, 10.891], [-9.689, 1.894, 10.964], [-1.606, 4.674, 10.928], [-4.609, 3.836, 13.087], [-2.704, 5.373, 13.172], [-7.74, 5.324, 13.118], [-9.633, 3.756, 13.158], [-3.681, 1.79, 13.397], [-8.686, 1.738, 13.379], [-6.18, 4.564, 14.84], [-1.31, 4.563, 14.971], [-5.232, 1.007, 14.818], [-7.149, 2.511, 14.833], [-2.244, 2.519, 14.949], [-0.36, 1.002, 14.965], [-4.764, 3.848, 16.601], [-9.556, 3.855, 16.647], [-2.787, 5.265, 16.641], [-7.583, 5.277, 16.614], [-3.773, 1.752, 16.601], [-8.574, 1.759, 16.634], [-6.168, 4.558, 18.381], [-1.316, 4.56, 18.38], [-5.185, 1.035, 18.366], [-0.332, 1.042, 18.365], [-2.308, 2.469, 18.354], [-7.145, 2.471, 18.375], [-4.715, 3.846, 20.137], [-9.595, 3.841, 20.14], [-2.748, 5.271, 20.142], [-7.627, 5.267, 20.135], [-3.735, 1.751, 20.116], [-8.609, 1.752, 20.118], [-6.173, 4.556, 21.878], [-1.31, 4.555, 21.876], [-5.198, 1.025, 21.837], [-0.324, 1.029, 21.924], [-2.29, 2.471, 21.914], [-7.148, 2.479, 21.838]]}}, {"contact_face": "(010)", "contact_strains_percent": [-0.1, -5.9], "area_angstrom2": 63.6, "formula": "As44Ni24O63Zn63", "electron_barrier_eV": -0.17, "hole_barrier_eV": 2.67, "interface_energy_J_per_m2": 1.54, "rough_electron_barrier_at_the_opposite_face_eV": 0.25, "k_mesh": [6, 2, 1], "largest_force_eV_per_angstrom": 0.036, "relaxation_settled": true, "thickest_mixed_layer_angstrom": 0.0, "contact_atoms": 68, "contact_atoms_over_3.6_angstrom_from_the_semiconductors": 53, "structure_from_the_learned_potential": {"lattice_angstrom": [[0.0, 5.61, 0.0], [-11.336, -2.805, 0.0], [3.306, -0.815, 40.768]], "species": ["Ni", "Ni", "Ni", "Ni", "As", "As", "As", "As", "As", "As", "As", "Ni", "Ni", "Ni", "As", "Ni", "O", "O", "O", "O", "O", "O", "O", "Zn", "Zn", "Zn", "Zn", "Zn", "Zn", "Zn", "O", "O", "O", "O", "O", "O", "O", "Zn", "Zn", "Zn", "Zn", "Zn", "Zn", "Zn", "O", "O", "O", "O", "O", "O", "O", "Zn", "Zn", "Zn", "Zn", "Zn", "Zn", "Zn", "O", "O", "O", "O", "O", "O", "O", "Zn", "Zn", "Zn", "Zn", "Zn", "Zn", "Zn", "O", "O", "O", "O", "O", "O", "O", "Zn", "Zn", "Zn", "Zn", "Zn", "Zn", "Zn", "O", "O", "O", "O", "O", "O", "O", "Zn", "Zn", "Zn", "Zn", "Zn", "Zn", "Zn", "O", "O", "O", "O", "O", "O", "O", "Zn", "Zn", "Zn", "Zn", "Zn", "Zn", "Zn", "O", "O", "O", "O", "O", "O", "O", "Zn", "Zn", "Zn", "Zn", "Zn", "Zn", "Zn", "O", "O", "O", "O", "O", "Zn", "O", "Zn", "O", "Zn", "Zn", "Zn", "Zn", "Zn", "As", "As", "As", "As", "Ni", "Ni", "Ni", "Ni", "As", "As", "As", "As", "As", "As", "As", "As", "Ni", "Ni", "Ni", "Ni", "As", "As", "As", "As", "As", "As", "As", "As", "Ni", "Ni", "Ni", "Ni", "As", "As", "As", "As", "As", "As", "As", "As", "Ni", "Ni", "Ni", "Ni", "As", "As", "As", "As", "As", "As", "As", "As"], "cartesian_positions_angstrom": [[-3.58, 2.82, -15.188], [-9.164, -1.436, -15.221], [-0.7, 4.737, -15.183], [-6.36, 0.626, -14.984], [-11.289, -1.559, -14.464], [-2.921, 4.912, -14.33], [-5.794, 2.738, -14.185], [-8.533, 0.82, -14.096], [-8.281, 3.168, -12.943], [-0.184, 3.813, -13.135], [-5.416, -0.165, -12.795], [-9.826, -0.64, -12.854], [-4.168, 3.442, -12.748], [-0.575, 0.408, -12.488], [-2.093, 2.315, -12.399], [-3.19, 0.183, -12.298], [-6.379, -0.002, -10.995], [-9.692, -0.08, -10.885], [-4.816, 2.893, -10.835], [-0.061, 0.018, -10.635], [-1.703, 2.772, -10.565], [-8.101, 2.778, -10.959], [-3.283, 0.082, -10.39], [-6.429, 1.895, -10.32], [-8.045, -0.92, -10.268], [-9.746, 1.807, -10.275], [-11.271, -0.919, -10.074], [-1.65, 4.701, -10.019], [-4.891, -0.957, -10.0], [-3.414, 1.944, -9.867], [-6.478, 1.87, -8.314], [-8.069, -0.931, -8.295], [-9.691, 1.859, -8.276], [-11.311, -0.927, -8.118], [-4.895, -0.939, -8.066], [-1.607, 4.659, -8.056], [-3.269, 1.891, -7.955], [-8.093, 2.811, -7.606], [-11.284, 2.788, -7.524], [-9.67, 0.013, -7.548], [-6.52, 0.044, -7.528], [-3.24, -0.026, -7.451], [-1.588, 2.791, -7.437], [-4.947, 2.798, -7.44], [-9.695, 0.005, -5.58], [-6.5, 0.014, -5.569], [-8.099, 2.81, -5.626], [-3.243, -0.004, -5.493], [-4.892, 2.807, -5.497], [0.026, -0.001, -5.553], [-1.605, 2.803, -5.484], [0.027, 1.866, -4.899], [-8.099, -0.951, -4.905], [-9.699, 1.867, -4.906], [-4.879, -0.92, -4.893], [-6.514, 1.869, -4.888], [-1.601, 4.686, -4.893], [-3.247, 1.878, -4.894], [0.0, 1.87, -2.929], [-8.097, -0.935, -2.929], [-9.716, 1.87, -2.929], [-4.858, -0.935, -2.929], [-6.478, 1.87, -2.929], [-1.619, 4.675, -2.929], [-3.239, 1.87, -2.929], [-9.716, 0.0, -2.296], [-6.478, 0.0, -2.296], [-8.097, 2.805, -2.296], [-3.239, 0.0, -2.296], [-4.858, 2.805, -2.296], [0.0, 0.0, -2.296], [-1.619, 2.805, -2.296], [-9.716, 0.0, -0.316], [-6.478, 0.0, -0.316], [-8.097, 2.805, -0.316], [-3.239, 0.0, -0.316], [-4.858, 2.805, -0.316], [0.0, 0.0, -0.316], [-1.619, 2.805, -0.316], [0.0, 1.87, 0.316], [-8.097, -0.935, 0.316], [-9.716, 1.87, 0.316], [-4.858, -0.935, 0.316], [-6.478, 1.87, 0.316], [-1.619, 4.675, 0.316], [-3.239, 1.87, 0.316], [0.0, 1.87, 2.296], [-8.097, -0.935, 2.296], [-9.716, 1.87, 2.296], [-4.858, -0.935, 2.296], [-6.478, 1.87, 2.296], [-1.619, 4.675, 2.296], [-3.239, 1.87, 2.296], [-9.716, 0.0, 2.929], [-6.478, 0.0, 2.929], [-8.097, 2.805, 2.929], [-3.239, 0.0, 2.929], [-4.858, 2.805, 2.929], [0.0, 0.0, 2.929], [-1.619, 2.805, 2.929], [-9.72, 0.002, 4.915], [-6.471, -0.013, 4.919], [-8.101, 2.797, 4.917], [-3.234, 0.005, 4.924], [-4.851, 2.807, 4.928], [-0.01, -0.004, 4.924], [-1.628, 2.819, 4.91], [-0.016, 1.875, 5.495], [-8.103, -0.939, 5.498], [-9.725, 1.869, 5.522], [-4.844, -0.933, 5.531], [-6.475, 1.861, 5.496], [-1.627, 4.671, 5.551], [-3.226, 1.87, 5.532], [-8.117, -0.945, 7.496], [-6.476, 1.843, 7.497], [-3.204, 1.875, 7.531], [-1.632, 4.669, 7.557], [-0.033, 1.889, 7.478], [-9.721, 1.871, 7.526], [-4.835, -0.926, 7.54], [-0.015, 0.036, 8.077], [-9.749, -0.025, 8.078], [-4.851, 2.783, 8.056], [-8.079, 2.8, 8.072], [-6.496, -0.028, 8.083], [-1.604, 2.806, 8.205], [-3.226, 0.027, 8.164], [0.031, 0.09, 10.064], [-9.788, 0.0, 10.068], [-4.898, 2.763, 10.037], [-6.521, -0.114, 10.091], [-8.07, 2.768, 10.092], [-9.734, 1.869, 10.438], [-1.585, 2.825, 10.214], [-4.846, -0.978, 10.564], [-3.242, 0.069, 10.206], [-0.001, 1.87, 11.008], [-6.465, 1.782, 10.69], [-1.574, 4.712, 10.765], [-8.169, -0.982, 10.762], [-3.258, 1.959, 10.879], [-9.278, -0.786, 12.96], [-3.754, 3.326, 12.975], [-0.992, 5.492, 13.018], [-6.613, 1.405, 13.086], [-0.194, 1.927, 13.781], [-3.103, -0.187, 13.939], [-8.755, 1.254, 13.951], [-5.877, 3.388, 13.97], [-8.127, 3.38, 14.554], [-10.995, 1.267, 14.503], [-5.332, -0.077, 14.552], [-2.44, 1.955, 14.51], [-10.943, -1.556, 15.971], [-2.463, 4.75, 16.036], [-8.135, 0.558, 16.053], [-5.267, 2.675, 16.057], [-0.241, 4.753, 16.781], [-8.733, -1.557, 16.806], [-3.045, 2.637, 16.8], [-5.91, 0.568, 16.814], [-0.821, 2.63, 17.55], [-9.362, 1.95, 17.592], [-3.681, 0.539, 17.59], [-6.51, 4.062, 17.595], [-0.849, 5.456, 18.95], [-9.346, -0.854, 18.957], [-3.667, 3.35, 18.962], [-6.515, 1.256, 18.97], [-0.237, 1.956, 19.738], [-8.745, 1.252, 19.756], [-3.071, -0.149, 19.762], [-5.898, 3.362, 19.754], [-2.459, 1.962, 20.545], [-10.975, 1.266, 20.534], [-5.292, -0.137, 20.541], [-8.127, 3.361, 20.525], [-10.967, -1.54, 21.9], [-8.128, 0.549, 21.917], [-2.48, 4.773, 21.944], [-5.283, 2.664, 21.912], [-0.257, 4.773, 22.7], [-8.74, -1.571, 22.682], [-3.068, 2.651, 22.72], [-5.892, 0.555, 22.701], [-0.852, 2.662, 23.464], [-9.365, 1.926, 23.474], [-3.676, 0.547, 23.548], [-6.506, 4.059, 23.46], [-0.878, 5.498, 24.897], [-9.403, -0.961, 24.867], [-3.64, 3.346, 24.939], [-6.476, 1.194, 24.917]]}, "structure_relaxed_in_r2scan": {"lattice_angstrom": [[0.0, 5.61, 0.0], [-11.336, -2.805, 0.0], [3.349, -0.747, 40.793]], "species": ["Ni", "Ni", "Ni", "Ni", "As", "As", "As", "As", "As", "As", "As", "Ni", "Ni", "Ni", "As", "Ni", "O", "O", "O", "O", "O", "O", "O", "Zn", "Zn", "Zn", "Zn", "Zn", "Zn", "Zn", "O", "O", "O", "O", "O", "O", "O", "Zn", "Zn", "Zn", "Zn", "Zn", "Zn", "Zn", "O", "O", "O", "O", "O", "O", "O", "Zn", "Zn", "Zn", "Zn", "Zn", "Zn", "Zn", "O", "O", "O", "O", "O", "O", "O", "Zn", "Zn", "Zn", "Zn", "Zn", "Zn", "Zn", "O", "O", "O", "O", "O", "O", "O", "Zn", "Zn", "Zn", "Zn", "Zn", "Zn", "Zn", "O", "O", "O", "O", "O", "O", "O", "Zn", "Zn", "Zn", "Zn", "Zn", "Zn", "Zn", "O", "O", "O", "O", "O", "O", "O", "Zn", "Zn", "Zn", "Zn", "Zn", "Zn", "Zn", "O", "O", "O", "O", "O", "O", "O", "Zn", "Zn", "Zn", "Zn", "Zn", "Zn", "Zn", "O", "O", "O", "O", "O", "Zn", "O", "Zn", "O", "Zn", "Zn", "Zn", "Zn", "Zn", "As", "As", "As", "As", "Ni", "Ni", "Ni", "Ni", "As", "As", "As", "As", "As", "As", "As", "As", "Ni", "Ni", "Ni", "Ni", "As", "As", "As", "As", "As", "As", "As", "As", "Ni", "Ni", "Ni", "Ni", "As", "As", "As", "As", "As", "As", "As", "As", "Ni", "Ni", "Ni", "Ni", "As", "As", "As", "As", "As", "As", "As", "As"], "cartesian_positions_angstrom": [[-3.598, 2.768, -15.211], [-9.184, -1.551, -15.238], [-0.742, 4.664, -15.259], [-6.396, 0.602, -15.049], [-11.358, -1.652, -14.478], [-2.917, 4.878, -14.344], [-5.781, 2.714, -14.217], [-8.551, 0.82, -14.118], [-8.306, 3.21, -13.212], [-0.194, 3.888, -13.141], [-5.429, -0.128, -12.777], [-9.884, -0.63, -12.888], [-4.174, 3.44, -12.731], [-0.549, 0.493, -12.409], [-2.06, 2.338, -12.408], [-3.163, 0.177, -12.312], [-6.35, -0.008, -11.02], [-9.712, -0.077, -10.909], [-4.791, 2.895, -10.827], [-0.05, 0.028, -10.577], [-1.711, 2.778, -10.563], [-8.08, 2.763, -10.727], [-3.278, 0.069, -10.396], [-6.426, 1.908, -10.318], [-8.069, -0.959, -10.304], [-9.71, 1.82, -10.284], [-11.261, -0.901, -10.049], [-1.641, 4.701, -10.01], [-4.89, -0.961, -9.985], [-3.4, 1.929, -9.862], [-6.438, 1.858, -8.279], [-8.068, -0.914, -8.284], [-9.706, 1.846, -8.237], [-11.313, -0.922, -8.093], [-4.889, -0.944, -8.05], [-1.613, 4.66, -8.04], [-3.26, 1.89, -7.944], [-8.084, 2.808, -7.667], [-11.282, 2.787, -7.531], [-9.658, 0.01, -7.543], [-6.521, 0.038, -7.527], [-3.24, -0.023, -7.451], [-1.586, 2.796, -7.431], [-4.935, 2.796, -7.429], [-9.691, 0.001, -5.558], [-6.496, 0.01, -5.551], [-8.093, 2.809, -5.638], [-3.24, -0.006, -5.482], [-4.887, 2.806, -5.476], [0.026, -0.002, -5.541], [-1.603, 2.801, -5.468], [0.032, 1.865, -4.908], [-8.095, -0.961, -4.919], [-9.689, 1.871, -4.924], [-4.877, -0.92, -4.9], [-6.518, 1.871, -4.902], [-1.596, 4.686, -4.902], [-3.243, 1.876, -4.9], [0.0, 1.87, -2.929], [-8.097, -0.935, -2.929], [-9.716, 1.87, -2.929], [-4.858, -0.935, -2.929], [-6.478, 1.87, -2.929], [-1.619, 4.675, -2.929], [-3.239, 1.87, -2.929], [-9.716, 0.0, -2.296], [-6.478, 0.0, -2.296], [-8.097, 2.805, -2.296], [-3.239, 0.0, -2.296], [-4.858, 2.805, -2.296], [0.0, 0.0, -2.296], [-1.619, 2.805, -2.296], [-9.716, 0.0, -0.316], [-6.478, 0.0, -0.316], [-8.097, 2.805, -0.316], [-3.239, 0.0, -0.316], [-4.858, 2.805, -0.316], [0.0, 0.0, -0.316], [-1.619, 2.805, -0.316], [0.0, 1.87, 0.316], [-8.097, -0.935, 0.316], [-9.716, 1.87, 0.316], [-4.858, -0.935, 0.316], [-6.478, 1.87, 0.316], [-1.619, 4.675, 0.316], [-3.239, 1.87, 0.316], [0.0, 1.87, 2.296], [-8.097, -0.935, 2.296], [-9.716, 1.87, 2.296], [-4.858, -0.935, 2.296], [-6.478, 1.87, 2.296], [-1.619, 4.675, 2.296], [-3.239, 1.87, 2.296], [-9.716, 0.0, 2.929], [-6.478, 0.0, 2.929], [-8.097, 2.805, 2.929], [-3.239, 0.0, 2.929], [-4.858, 2.805, 2.929], [0.0, 0.0, 2.929], [-1.619, 2.805, 2.929], [-9.719, 0.001, 4.903], [-6.472, -0.014, 4.906], [-8.1, 2.797, 4.904], [-3.23, 0.003, 4.91], [-4.851, 2.803, 4.915], [-0.01, -0.004, 4.911], [-1.626, 2.821, 4.9], [-0.014, 1.875, 5.506], [-8.102, -0.939, 5.512], [-9.724, 1.87, 5.529], [-4.843, -0.932, 5.532], [-6.477, 1.86, 5.507], [-1.624, 4.673, 5.567], [-3.223, 1.869, 5.539], [-8.117, -0.947, 7.49], [-6.479, 1.838, 7.487], [-3.202, 1.873, 7.519], [-1.627, 4.672, 7.556], [-0.03, 1.887, 7.473], [-9.72, 1.872, 7.51], [-4.834, -0.926, 7.518], [-0.003, 0.038, 8.112], [-9.748, -0.019, 8.103], [-4.85, 2.786, 8.062], [-8.081, 2.797, 8.1], [-6.492, -0.035, 8.107], [-1.601, 2.805, 8.221], [-3.229, 0.026, 8.185], [0.049, 0.086, 10.081], [-9.785, 0.003, 10.07], [-4.895, 2.759, 10.022], [-6.505, -0.129, 10.094], [-8.062, 2.764, 10.095], [-9.715, 1.866, 10.527], [-1.585, 2.822, 10.212], [-4.839, -0.992, 10.641], [-3.243, 0.064, 10.197], [0.002, 1.879, 11.02], [-6.45, 1.774, 10.691], [-1.568, 4.71, 10.777], [-8.157, -0.981, 10.785], [-3.263, 1.955, 10.873], [-9.288, -0.751, 12.968], [-3.794, 3.395, 12.949], [-1.015, 5.507, 13.032], [-6.63, 1.446, 13.088], [-0.19, 1.929, 13.825], [-3.117, -0.171, 13.985], [-8.762, 1.279, 13.988], [-5.881, 3.419, 14.011], [-8.127, 3.404, 14.589], [-10.998, 1.271, 14.538], [-5.339, -0.042, 14.597], [-2.446, 1.981, 14.504], [-10.924, -1.568, 15.986], [-2.449, 4.749, 16.055], [-8.127, 0.557, 16.069], [-5.247, 2.674, 16.07], [-0.244, 4.751, 16.829], [-8.734, -1.56, 16.848], [-3.042, 2.638, 16.841], [-5.917, 0.574, 16.857], [-0.827, 2.613, 17.57], [-9.375, 1.939, 17.619], [-3.694, 0.536, 17.617], [-6.517, 4.053, 17.614], [-0.868, 5.454, 18.968], [-9.359, -0.875, 18.974], [-3.683, 3.338, 18.978], [-6.535, 1.246, 18.989], [-0.232, 1.952, 19.754], [-8.748, 1.235, 19.77], [-3.072, -0.151, 19.775], [-5.901, 3.356, 19.766], [-2.442, 1.962, 20.549], [-10.969, 1.268, 20.541], [-5.283, -0.137, 20.541], [-8.117, 3.345, 20.527], [-10.954, -1.523, 21.916], [-8.113, 0.522, 21.912], [-2.472, 4.783, 21.952], [-5.278, 2.667, 21.916], [-0.251, 4.776, 22.686], [-8.734, -1.598, 22.672], [-3.07, 2.655, 22.699], [-5.897, 0.548, 22.68], [-0.876, 2.67, 23.48], [-9.376, 1.905, 23.453], [-3.701, 0.564, 23.554], [-6.524, 4.054, 23.463], [-0.858, 5.49, 24.89], [-9.383, -0.987, 24.858], [-3.625, 3.369, 24.92], [-6.487, 1.157, 24.894]]}}], "notes_on_the_results": {"notes": ["at electron barriers under 0.37 eV the Fermi level is inside r²SCAN's own conduction band, whose electrons may hold the barrier up", "the search could add or remove atoms at the chemical potentials given, as if from a reservoir, and the interface energy includes what that gained; had the two crystals been their only source, with pure elements left over, the same cells would give 1.58 J/m², or less if those elements reacted in turn"]}, "run_times": ["structure search with the learned potential PET-MAD, 2 runs (154 to 194 atoms): 848 to 895 s each on 16 vCPUs (AMD EPYC).", "r²SCAN relaxation in our DFT code, 2 runs (154 to 194 atoms): 155 to 624 s each on 16 vCPUs (Intel Xeon).", "r²SCAN single point in our DFT code (154 atoms): 1,860 s on 16 vCPUs (Intel Xeon).", "r²SCAN single point in our DFT code (194 atoms): 290 s on 16 vCPUs (Intel Xeon)."]}